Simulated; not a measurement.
{"formula": "Cu6GeWSe8", "space_group": "P6_3mc", "property": "electric field gradients and quadrupole couplings", "method": {"name": "r²SCAN", "program": "dft", "known_error": "In our tests on 74 crystals, 83 quadrupole couplings of various elements lay typically 10% from the measured ones, and within 25% four times in five, though small ones can be far off."}, "notes": ["The gradients are for atoms at rest. Vzz is the tensor's principal value of largest size. A coupling is the size of eQVzz/h, for the isotope's tabulated quadrupole moment Q (Stone, IAEA, INDC(NDS)-0833, 2021). A site's number counts its element's sites in the structure's order.", "Spin–orbit coupling is left out, which can move the gradients at and beside W. In our tests it moved some heavy elements' by next to nothing, and Bi's in Bi₂Se₃ by over half.", "We haven't compared a gradient at W with measurement, so the known error doesn't cover it.", "The remaining notes are on the crystal's structure and ground state.", "r²SCAN puts Cu's and Ag's filled d levels too high, so such a compound's gap is typically 0.6 to 1.1 eV too narrow, and can close."], "caution": "Some of these results are doubtful; see the notes after them.", "values": {"sites": {"Cu1": {"Vzz_1e21_V_per_m2": 5.86, "asymmetry": 0.75, "Vzz_axis": "at right angles to c", "isotope": "63Cu", "quadrupole_coupling_size_MHz": 31.2, "highest_NQR_line_MHz": 17.0}, "Cu2": {"Vzz_1e21_V_per_m2": 5.59, "asymmetry": 0.86, "Vzz_axis": "at 35° to its shortest bond (to Se)", "isotope": "63Cu", "quadrupole_coupling_size_MHz": 29.8, "highest_NQR_line_MHz": 16.6}, "Ge": {"Vzz_1e21_V_per_m2": -0.26, "asymmetry": 0.0, "isotope": "73Ge", "quadrupole_coupling_size_MHz": 1.25, "highest_NQR_line_MHz": 0.208}, "W": {"Vzz_1e21_V_per_m2": 2.08, "asymmetry": 0.0}, "Se1": {"Vzz_1e21_V_per_m2": 30.2, "asymmetry": 0.0}, "Se2": {"Vzz_1e21_V_per_m2": -0.57, "asymmetry": 0.0}, "Se3": {"Vzz_1e21_V_per_m2": 28.4, "asymmetry": 0.07}, "Se4": {"Vzz_1e21_V_per_m2": -1.36, "asymmetry": 0.39}}}, "structure": {"cell": {"a": 7.874, "c": 12.922}, "sites": [["Cu", "6c", 0.165, 0.835, 0], ["Cu", "6c", 0.5002, 0.4998, 0.254], ["Ge", "2a", 0, 0, 0.25], ["W", "2b", "1/3", "2/3", 0.879], ["Se", "2a", 0, 0, 0.4355], ["Se", "2b", "1/3", "2/3", 0.6937], ["Se", "6c", 0.167, 0.833, 0.1874], ["Se", "6c", 0.4992, 0.5008, 0.9399]], "relaxed_in": "r²SCAN", "starting_structure": "a guess, made by putting other elements into another crystal's structure, and relaxing or resizing it with learned potentials"}, "ground_state": {"method": "r²SCAN", "program": "dft", "energy_above_hull_meV_per_atom": 0, "magnetic_order": "none"}, "notes_on_the_results": {"notes": ["By Löwdin's projections, Cu1's d orbitals hold 9.75 electrons, and dxy + dx²−y² − (dxz + dyz)/2 − dz² is +0.07, with z along the axis of Vzz; Cu2's d orbitals hold 9.75 electrons, and dxy + dx²−y² − (dxz + dyz)/2 − dz² is +0.08, with z along the axis of Vzz. These counts move charge from anions to cations, so they compare only between sites with like neighbours, and to about 0.03 electron. A positive imbalance makes Vzz more positive, but uneven p orbitals, which aren't counted, often outweigh it.", "Where the asymmetry is near 1, Vzz's sign and axis say little."]}, "run_times": {"this_property": ["r²SCAN single point with electric field gradients (32 atoms, 75 k-points): 40 s on 16 vCPUs (Intel Xeon).", "r²SCAN single point (32 atoms, 75 k-points): 56 s on 16 vCPUs (Intel Xeon).", "Together these used 26 vCPU-minutes."]}}